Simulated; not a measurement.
{"formula": "C10H28Cl4N4O4", "space_group": "P-1", "property": "effective masses", "method": {"name": "r²SCAN+rVV10 without spin–orbit coupling or phonons, as the bare bands' conductivity masses, averaged over each edge's carriers at 300 K", "program": "The DFT code and BoltzTraP2 26.3.1"}, "notes": ["A carrier's mass is the harmonic mean over directions.", "The distance to the next band is the least at one k-point, among the states within 0.1 eV of the edge.", "Coordinates of k are in the reciprocal axes of the conventional cell.", "The remaining notes are on the crystal's structure and ground state.", "In a crystal of molecules, the gap in r²SCAN+rVV10 was typically 35 to 45% narrower than by G₀W₀ in our tests."], "caution": "Some of these results are doubtful; see the notes after them.", "structure": {"cell": {"a": 7.645, "b": 8.307, "c": 8.623, "alpha": 67.17, "beta": 68.03, "gamma": 88.73}, "sites": [["C", "2i", 0.1149, 0.1019, 0.109], ["C", "2i", 0.1272, 0.309, 0.257], ["C", "2i", 0.1426, 0.291, 0.0841], ["C", "2i", 0.3769, 0.804, 0.4417], ["C", "2i", 0.3852, 0.7636, 0.283], ["H", "2i", 0.0217, 0.9702, 0.7804], ["H", "2i", 0.038, 0.3574, 0.0327], ["H", "2i", 0.1018, 0.7843, 0.3], ["H", "2i", 0.125, 0.0957, 0.9815], ["H", "2i", 0.1367, 0.4475, 0.2363], ["H", "2i", 0.1853, 0.5753, 0.6355], ["H", "2i", 0.2283, 0.725, 0.7191], ["H", "2i", 0.2385, 0.2513, 0.3017], ["H", "2i", 0.2683, 0.8154, 0.0891], ["H", "2i", 0.2828, 0.3589, 0.9783], ["H", "2i", 0.3624, 0.6216, 0.3212], ["H", "2i", 0.3831, 0.9448, 0.4092], ["H", "2i", 0.4757, 0.1793, 0.8286], ["H", "2i", 0.4995, 0.7583, 0.4736], ["O", "2i", 0.046, 0.7888, 0.5866], ["O", "2i", 0.2681, 0.023, 0.1571], ["N", "2i", 0.2067, 0.7106, 0.6106], ["N", "2i", 0.2425, 0.839, 0.208], ["Cl", "2i", 0.1759, 0.339, 0.6331], ["Cl", "2i", 0.3509, 0.7622, 0.8711]], "relaxed_in": "r²SCAN+rVV10", "starting_structure": "a measured one from the Crystallography Open Database"}, "values": {"electron_mass_mₑ": 1.9, "electron_masses_by_direction_mₑ": {"at 20° from b": 1.1, "at 18° from the normal to the bc plane": 2.0, "at 12° from c": 4.2}, "electron_density_of_states_mass_mₑ": 2.0, "effective_density_of_conduction_states_at_300_K_per_cm3": 7.1e+19, "conduction_bottom_at": "zone-boundary point k = (0, 0.5, 0)", "distance_to_the_next_conduction_band_eV": 0.1, "hole_mass_mₑ": 9.4, "hole_masses_by_direction_mₑ": {"at 8° from [110]": 4.7, "at 17° from [01−1]": 15, "at 12° from [10−1]": 25}, "hole_density_of_states_mass_mₑ": 11, "effective_density_of_valence_states_at_300_K_per_cm3": 8.9e+20, "valence_top_at": "zone-boundary point k = (0, 0.5, 0.5)", "distance_to_the_next_valence_band_eV": 0.01}, "ground_state": {"method": "r²SCAN+rVV10", "program": "dft", "energy_above_hull_meV_per_atom": 315, "magnetic_order": "none"}, "notes_on_the_results": {"notes": ["HSE06 puts the conduction bottom at Γ, so the electrons' masses may differ from these.", "HSE06 puts the valence top near k = (0.28, 0.26, −0.19), so the holes' masses may differ from these."], "on_the_method": {"known_error": "We have no test on crystals of molecules or on bands as narrow as its holes', whose masses depend strongly on the functional, and whose real carriers often hop as small polarons."}}, "run_times": {"this_property": ["r²SCAN+rVV10 single point with band energies, 5 runs (50 atoms, 3×3×3 k-mesh): from 15 s (bands at 151 k-points) to 38 s (bands at 320 k-points) on 16 vCPUs, summing to 2.0 min.", "BoltzTraP2, band interpolation and Boltzmann transport (50 atoms, 12 bands, 478 irreducible k-points): 9 s on 4 vCPUs (AMD EPYC).", "Together these used 33 vCPU-minutes."]}}